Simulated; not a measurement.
{"defect": "a vacancy of Si", "place": "2.1 Å into the Si from interface 2, Si(001) under Si₂N₂O", "stack": "Si₂N₂O on Si(001)", "series": ["the Si vacancy in a stack of Si₂N₂O on Si(001), by its depth at interface 2, Si(001) under Si₂N₂O"], "model": "The clean cell has 244 atoms and is 11.5 × 11.5 Å in the plane. It repeats 18 Å of Si and 10 Å of amorphous Si₂N₂O, with no vacuum. In the plane the Si has r²SCAN's lattice constant (a = 5.444 Å). The film is one small, fully bonded network of about 2.9 g/cm³, which stands in for the glass. The channel's atoms with one, two and three bonds to O or N number 2, 6 and 1 at interface 1, and 2, 6 and 1 at interface 2. The cell is one of 48 networks that were annealed by switching bonds under a model of springs, with eight H atoms on chosen sorts of site. The learned potential PET-MAD relaxed the lowest, and r²SCAN chose among eight for a low energy, a clean gap, a small field in the channel and a usual density. The first choice broke bonds as it aged, and this is a later one. The cell was aged until 47 anneals and pushes with PET-MAD proposed nothing that r²SCAN put 0.01 eV lower. r²SCAN then relaxed its atoms and its period. A real interface has many local structures, and this is only one.", "method": "Plane-wave PAW DFT in our DFT code, with waves that fade out about a cutoff of 510 eV and end at 561, the one k-point (¼, ¼, ¼) and 0.01 eV of Gaussian smearing. The meta-GGA r²SCAN and the screened hybrid HSE06 each relaxed all the atoms, at a fixed lattice. The learned potential PET-MAD, which knows no charge, relaxed 72 starts near this site and proposed 32 forms. Rough neutral single points, and then the relaxed states' orbitals, suggested which charges could be stable with the Fermi level between about -0.2 and 1.4 eV on HSE06's scale below. No charge past ±4 was tried, nor past ±2 in a cell that differs from the clean one only by an O atom or an added H. r²SCAN relaxed the likeliest forms, and some that were built by rule, with the charge +4, +3, +2, +1, 0, −1, −2, −3 or −4. In each charge that it held, it also relaxed any new form among the lowest two that another learned potential found from those forms and 32 or more distortions. That search had two rounds, whose starts and forms are counted together, repeats included. The second had more and other distortions, and handed up to twice as many forms to r²SCAN. HSE06 relaxed the lowest of them and further starts, with the charge +2, +1, 0, −1 or −2. Each charge's lowest state was then solved again, in every functional, with a free spin and a search for lower electronic states. A charge counts only if it stays at the defect. Its periodic images are removed by this study's own solution of Komsa and Pasquarello's model, with a Gaussian charge and a fitted dipole between layers of calculated permittivity, lined up at the far atoms. As a check, HSE06 relaxed each state again in a cell of twice the area, without that search. A layer's band edges are calculated apart, in the same functional on a k-mesh, and lined up by the potential at its inner atoms. They are the bulk material's, and lack a thin layer's confinement, though a monolayer's are those of the lone sheet. A crystal's have r²SCAN's shift from spin–orbit coupling, which nothing else has, and a glass's lie in the tails of its bands. No energy has vibrations or temperature.", "known_errors": "Against 10 measured levels of dangling bonds at Si and SiC under SiO₂, HSE06 was 0.58 eV off on average (28% of the gap). That failed our check, as it did no better between like cases than predicting no change. On Si its +1/0 levels were on average 0.31 eV too low (28%), and its 0/−1 levels 0.13 eV too high (12%). On SiC those of a C adatom over a second-layer C, which may not be the measured centre, were 2.01 eV too high (62%). Against 46 measured levels of main-group defects in bulk crystals, placed in the middle of such stacks' channels, HSE06 gave a value for 43, and was 0.13 eV off on average (7% of the gap). That missed our marks, but beat predicting no change between like cases. Against 24 measured levels of transition metals placed likewise, HSE06 was 0.18 eV off on average (13% of the gap). That passed our check. Against 9 measured levels in insulators, which are less surely assigned, HSE06 gave a value for 7, and was 0.54 eV off on average (8% of the insulator's calculated gap), mostly too low. That missed our marks, but beat predicting no change between like cases. Against 36 measured valence offsets at insulators, HSE06 was 0.73 eV off on average (36% of their size), mostly too low. That missed our marks, but beat predicting no change between like cases. HSE06's isotropic hyperfine couplings were a median of 22% from 9 measured ones. That missed our marks, but beat predicting no change between like cases. A 4×4 k-mesh moved r²SCAN's formation energies of seven defects by up to 0.03 eV (about 1%) in a stack on Si that is 12 Å wide, and a Si vacancy's by 0.18 eV (about 5%) in one of 11 Å. The search for forms had one round unless the method says two, and it can miss a lower one, above all in a glass. After one round, a harder search put some charge over 0.1 eV lower in r²SCAN in 18 of 70 random defects, by 0.55 eV on average (19% of those formation energies) and up to 1.3. After two, a third round did so in 8 of 50 others, by 0.47 eV on average (23% of those formation energies) and up to 1.0. A state with fewer than two unpaired electrons had our DFT code's light search for lower electronic states, and its standard one lowered none of 180 such states. In 139 defects, VASP's r²SCAN levels on the same structures differed by 0.02 eV on average (0.8% of the first layer's HSE06 gap).", "notes": ["At a level outside the gap of Si, one of the two charges would in time give its carrier to those bands. It stays at the defect here, since this thin cell's gap is wider or its own atoms hold it."], "conventions": "Edges, levels and orbitals count from each functional's own valence edge of Si, where that layer comes nearest to the defect. A formation energy has the Fermi level there, and exchanges atoms with Si. A solid element has its r²SCAN structure, a dense k-mesh, and no spin unless it's Cr, Mn, Fe, Co or Ni. Atoms keep their numbers in the clean stack. The near atoms' places count from the defect's centre, with z across the layers. Each is at its periodic image nearest that, so a bond may cross the cell's edge. An IAO charge is an atom's charge in our DFT code's intrinsic atomic orbitals. A distortion includes any shift of whole layers against each other, which so small a cell can exaggerate.", "the_site_in_the_clean_stack_in_HSE06": {"atoms": [{"atom": "Si15", "bonds_angstrom": ["Si 2.338", "Si 2.345", "Si 2.434", "Si 2.467"], "bond_angles_degrees": [89.7, 101.6, 106.4, 113.6, 119.6, 127.3], "iao_charge": -0.19}], "distances_between_its_neighbours_angstrom": [3.37, 3.73, 3.83, 4.02, 4.05, 4.39]}, "band_edges_eV": {"HSE06": {"Si": {"valence": 0.0, "conduction": 1.13}, "amorphous Si₂N₂O": {"valence": -1.79, "conduction": 3.22}}, "HISS": {"Si": {"valence": 0.0, "conduction": 1.41}, "amorphous Si₂N₂O": {"valence": -2.09, "conduction": 3.8}}, "TASK": {"Si": {"valence": 0.0, "conduction": 1.0}, "amorphous Si₂N₂O": {"valence": -1.66, "conduction": 3.64}}, "r²SCAN": {"Si": {"valence": 0.0, "conduction": 0.76}, "amorphous Si₂N₂O": {"valence": -1.43, "conduction": 2.64}}, "G₀W₀ from HSE06, in the bulk crystal, on HSE06's scale, with no like correction to the defect's levels": {"known_error": "G₀W₀'s edges aren't shown to be better than the hybrids'. It has no vertex terms or vibrations, its gap of Si is 1.41 eV, or 26% over the 1.12 measured at room temperature, and a start from r²SCAN made seven crystals' gaps 6 to 15% narrower.", "Si": {"valence": -0.55, "conduction": 0.86}}}, "lowest held charges as the Fermi level rises through the gap of Si": {"HSE06": ["+1", "0"], "HISS": ["+1", "0", "−1"], "TASK": ["0"], "r²SCAN": ["0"]}, "charge_transition_levels": [{"charges": "+2/+1", "eV": {"HSE06": -0.2, "HISS": -0.11, "TASK": -0.48, "r²SCAN": -0.35}, "against Si": {"under the valence edge": ["HSE06", "HISS", "TASK", "r²SCAN"]}, "in_HSE06": {"both_charges_can_be_the_lowest": true, "mass_weighted_distortion_angstrom_root_u": 2.5, "from the edges of Si, eV": {"over_valence": -0.2, "under_conduction": 1.32}, "from the edges of amorphous Si₂N₂O, eV": {"over_valence": 1.59, "under_conduction": 3.42}, "at the fixed atoms of charge +2": {"vertical_level_eV": 0.1, "relaxation_energy_eV": 0.29}, "eV in a cell of twice the area": -0.19}}, {"charges": "+1/0", "eV": {"HSE06": 0.18, "HISS": 0.5, "TASK": -0.13, "r²SCAN": -0.06}, "against Si": {"in the gap": ["HSE06", "HISS"], "under the valence edge": ["TASK", "r²SCAN"]}, "in_HSE06": {"both_charges_can_be_the_lowest": true, "mass_weighted_distortion_angstrom_root_u": 5.4, "from the edges of Si, eV": {"over_valence": 0.18, "under_conduction": 0.95}, "from the edges of amorphous Si₂N₂O, eV": {"over_valence": 1.96, "under_conduction": 3.04}, "at the fixed atoms of charge +1": {"vertical_level_eV": 0.62, "relaxation_energy_eV": 0.44}, "eV in a cell of twice the area": 0.22}}, {"charges": "0/−1", "eV": {"HSE06": 1.14, "HISS": 1.36, "TASK": 1.03, "r²SCAN": 0.87}, "against Si": {"over the conduction edge": ["HSE06", "TASK", "r²SCAN"], "in the gap": ["HISS"]}, "in_HSE06": {"both_charges_can_be_the_lowest": true, "mass_weighted_distortion_angstrom_root_u": 2.9, "from the edges of Si, eV": {"over_valence": 1.14, "under_conduction": -0.01}, "from the edges of amorphous Si₂N₂O, eV": {"over_valence": 2.93, "under_conduction": 2.08}, "at the fixed atoms of charge 0": {"vertical_level_eV": 1.34, "relaxation_energy_eV": 0.2}, "at the fixed atoms of charge −1": {"vertical_level_eV": 0.86, "relaxation_energy_eV": 0.28}, "eV in a cell of twice the area": 1.14}}], "U = E(q+1) + E(q−1) − 2E(q), in eV, by q": {"+1": {"HSE06": 0.38, "HISS": 0.62, "TASK": 0.35, "r²SCAN": 0.28}, "0": {"HSE06": 0.96, "HISS": 0.86, "TASK": 1.16, "r²SCAN": 0.93}, "−1": {"r²SCAN": 0.55}}, "charge_states": [{"charge": "+2", "formation_energy_eV": {"HSE06": 1.86, "HISS": 1.75, "r²SCAN": 2.18}, "in_HSE06": {"net_spin_moment_mu_B": 0, "atoms": [{"atom": "Si6", "bonds_angstrom": {"O238": 1.63, "N135": 1.714, "Si14": 2.481, "Si25": 2.57}, "bond_angles_degrees": [97.5, 103.0, 103.6, 107.4, 117.4, 128.6], "iao_charge": 0.99, "iao_charge_in_the_clean_stack": 0.96}, {"atom": "Si27", "bonds_angstrom": {"Si18": 2.28, "Si36": 2.305, "Si34": 2.317}, "bond_angles_degrees": [114.8, 117.8, 121.2], "iao_charge": 0.18, "iao_charge_in_the_clean_stack": -0.01}, {"atom": "Si25", "bonds_angstrom": {"Si33": 2.36, "Si13": 2.411, "Si32": 2.43, "Si6": 2.57}, "bond_angles_degrees": [93.8, 101.2, 103.0, 103.6, 105.5, 144.9], "iao_charge": -0.11, "iao_charge_in_the_clean_stack": 0.01}, {"atom": "Si5", "bonds_angstrom": {"O233": 1.594, "N142": 1.695, "Si12": 2.393}, "bond_angles_degrees": [111.8, 113.7, 134.1], "iao_charge": 1.19, "iao_charge_in_the_clean_stack": 0.96}], "distances_across_the_defect_angstrom": {"Si6–Si25": 2.57, "Si27–Si25": 4.2, "Si6–Si27": 4.3, "Si27–Si5": 4.5, "Si6–Si5": 4.51, "Si25–Si5": 5.0}, "new_bonds_angstrom": {"Si6–Si25": 2.57}, "largest_move_of_a_host_atom_angstrom": {"within 5 Å": 1.31, "beyond": 0.57}, "localised_orbitals": [{"eV": 0.11, "spin": "both", "filling": 0.0, "share_on_the_near_atoms": 0.62, "largest_shares": {"Si27": 0.36}}, {"eV": 1.0, "spin": "both", "filling": 0.0, "share_on_the_near_atoms": 0.58, "largest_shares": {"Si5": 0.19, "Si12": 0.06, "Si3": 0.06, "Si14": 0.04}}], "included_correction_for_periodic_images_eV": 0.25, "near_atoms_angstrom": {"Si6": [-0.93, 1.65, -0.82], "O238": [0.25, 1.13, -1.81], "Si25": [-1.96, 0.47, 1.22], "Si27": [2.2, 0.19, 1.75], "Si5": [0.93, -2.36, -1.73], "O233": [-0.25, -1.92, -2.7], "N135": [-2.32, 1.62, -1.82], "Si32": [-1.89, -1.53, 2.6], "Si203": [1.03, 1.44, -3.21], "Si18": [3.72, 0.26, 0.06], "Si12": [0.15, -3.77, 0.04], "N142": [2.47, -1.88, -2.26], "Si14": [-0.22, 3.85, 0.08], "Si36": [1.9, -1.81, 2.85], "Si34": [1.86, 2.22, 2.83], "Si33": [-2.01, 2.23, 2.79], "Si13": [-4.17, 0.39, 0.26], "Si187": [-0.31, -1.04, -4.14]}}, "change of HSE06's formation energy in a cell of twice the area, eV": 0.0, "higher_forms_without_the_electronic_search": {"r²SCAN": [{"eV_higher": 0.56, "net_spin_moment_mu_B": 0, "new_bonds_angstrom": {"Si6–Si25": 2.44, "Si25–Si27": 2.53}, "broken_bonds_angstrom": {"Si13–Si25": 3.79}}, {"eV_higher": 0.61, "net_spin_moment_mu_B": 0, "new_bonds_angstrom": {"Si5–O238": 1.7, "Si6–Si203": 2.33}, "broken_bonds_angstrom": {"Si6–Si14": 2.72, "Si203–O238": 3.04}}, {"eV_higher": 0.9, "net_spin_moment_mu_B": 0, "new_bonds_angstrom": {"Si6–Si25": 2.47, "Si6–Si27": 2.47, "Si13–N135": 1.82}, "broken_bonds_angstrom": {"Si1–Si13": 2.81, "Si6–N135": 3.46}}]}}, {"charge": "+1", "formation_energy_eV": {"HSE06": 1.66, "HISS": 1.64, "r²SCAN": 1.83}, "in_HSE06": {"net_spin_moment_mu_B": 1, "atoms": [{"atom": "Si6", "bonds_angstrom": {"O238": 1.633, "N135": 1.721, "Si14": 2.485, "Si25": 2.546}, "bond_angles_degrees": [98.0, 101.9, 104.0, 107.3, 117.0, 129.3], "iao_charge": 0.97, "iao_charge_in_the_clean_stack": 0.96}, {"atom": "Si27", "bonds_angstrom": {"Si18": 2.312, "Si36": 2.329, "Si34": 2.345}, "bond_angles_degrees": [107.2, 110.4, 113.4], "iao_charge": -0.07, "iao_charge_in_the_clean_stack": -0.01}, {"atom": "Si25", "bonds_angstrom": {"Si33": 2.364, "Si13": 2.401, "Si32": 2.432, "Si6": 2.546}, "bond_angles_degrees": [94.4, 101.3, 102.8, 103.2, 105.1, 145.1], "iao_charge": -0.09, "iao_charge_in_the_clean_stack": 0.01}, {"atom": "Si5", "bonds_angstrom": {"O233": 1.599, "N142": 1.698, "Si12": 2.392}, "bond_angles_degrees": [111.7, 113.1, 134.2], "iao_charge": 1.18, "iao_charge_in_the_clean_stack": 0.96}], "distances_across_the_defect_angstrom": {"Si6–Si25": 2.55, "Si27–Si25": 3.82, "Si6–Si27": 3.91, "Si27–Si5": 4.17, "Si6–Si5": 4.46, "Si25–Si5": 4.95}, "new_bonds_angstrom": {"Si6–Si25": 2.55}, "largest_move_of_a_host_atom_angstrom": {"within 5 Å": 1.3, "beyond": 0.57}, "hirshfeld_spins": {"Si27": 0.48}, "hyperfine_couplings_MHz": [{"atom": "Si27", "isotope": "Si-29", "isotropic": -221.0, "principal_values": [-340.2, -161.6, -161.1]}, {"atom": "Si21", "isotope": "Si-29", "isotropic": -28.8, "principal_values": [-38.8, -24.2, -23.3]}, {"atom": "Si6", "isotope": "Si-29", "isotropic": -34.8, "principal_values": [-38.5, -33.3, -32.7]}, {"atom": "Si45", "isotope": "Si-29", "isotropic": -20.8, "principal_values": [-32.1, -15.5, -14.9]}], "localised_orbitals": [{"eV": 0.63, "spin": "down", "filling": 0.0, "share_on_the_near_atoms": 0.69, "largest_shares": {"Si27": 0.32, "Si5": 0.07}}, {"eV": 1.18, "spin": "up", "filling": 0.0, "share_on_the_near_atoms": 0.63, "largest_shares": {"Si5": 0.24, "Si12": 0.07, "Si3": 0.07, "N142": 0.05}}, {"eV": 1.29, "spin": "down", "filling": 0.0, "share_on_the_near_atoms": 0.45, "largest_shares": {"Si5": 0.13, "Si27": 0.05, "Si12": 0.04, "Si3": 0.04}}], "included_correction_for_periodic_images_eV": 0.07, "near_atoms_angstrom": {"Si6": [-0.92, 1.64, -0.8], "O238": [0.24, 1.13, -1.82], "Si25": [-1.94, 0.47, 1.21], "Si27": [1.86, 0.17, 1.52], "Si5": [0.94, -2.31, -1.69], "O233": [-0.24, -1.9, -2.69], "N135": [-2.31, 1.62, -1.82], "Si32": [-1.87, -1.52, 2.61], "Si203": [1.04, 1.45, -3.21], "Si18": [3.7, 0.26, 0.12], "Si12": [0.16, -3.76, 0.05], "N142": [2.47, -1.86, -2.25], "Si36": [1.91, -1.75, 2.83], "Si14": [-0.21, 3.85, 0.09], "Si34": [1.86, 2.15, 2.79], "Si33": [-2.0, 2.23, 2.79], "Si13": [-4.15, 0.39, 0.28], "Si187": [-0.3, -1.03, -4.12]}}, "change of HSE06's formation energy in a cell of twice the area, eV": 0.01, "higher_forms_without_the_electronic_search": {"r²SCAN": [{"eV_higher": 0.37, "net_spin_moment_mu_B": 1, "new_bonds_angstrom": {"Si6–Si203": 2.48, "Si25–O238": 1.7}, "broken_bonds_angstrom": {"Si203–O238": 3.71}}, {"eV_higher": 0.43, "net_spin_moment_mu_B": 1, "new_bonds_angstrom": {"Si6–Si25": 2.44, "Si25–Si27": 2.51}, "broken_bonds_angstrom": {"Si13–Si25": 3.6}}, {"eV_higher": 0.7, "net_spin_moment_mu_B": 1, "new_bonds_angstrom": {"Si5–O238": 1.7, "Si6–Si203": 2.33}, "broken_bonds_angstrom": {"Si203–O238": 3.01}}]}}, {"charge": "0", "formation_energy_eV": {"HSE06": 1.84, "HISS": 2.14, "r²SCAN": 1.77}, "in_HSE06": {"net_spin_moment_mu_B": 0, "atoms": [{"atom": "Si6", "bonds_angstrom": {"O238": 1.632, "N135": 1.721, "Si14": 2.473, "Si25": 2.555}, "bond_angles_degrees": [97.1, 101.6, 105.2, 105.9, 117.2, 130.5], "iao_charge": 0.96, "iao_charge_in_the_clean_stack": 0.96}, {"atom": "Si27", "bonds_angstrom": {"Si18": 2.313, "Si36": 2.355, "Si34": 2.488}, "bond_angles_degrees": [95.2, 100.6, 106.8], "iao_charge": -0.19, "iao_charge_in_the_clean_stack": -0.01}, {"atom": "Si25", "bonds_angstrom": {"Si33": 2.36, "Si13": 2.384, "Si32": 2.438, "Si6": 2.555}, "bond_angles_degrees": [94.9, 100.9, 102.8, 102.9, 104.7, 145.4], "iao_charge": -0.08, "iao_charge_in_the_clean_stack": 0.01}, {"atom": "Si5", "bonds_angstrom": {"O233": 1.641, "N142": 1.756, "Si12": 2.422}, "bond_angles_degrees": [104.6, 106.5, 126.2], "iao_charge": 1.0, "iao_charge_in_the_clean_stack": 0.96}], "distances_across_the_defect_angstrom": {"Si6–Si25": 2.55, "Si27–Si5": 3.12, "Si27–Si25": 3.66, "Si6–Si27": 3.68, "Si6–Si5": 4.03, "Si25–Si5": 4.5}, "new_bonds_angstrom": {"Si6–Si25": 2.55}, "largest_move_of_a_host_atom_angstrom": {"within 5 Å": 1.22, "beyond": 0.53}, "localised_orbitals": [{"eV": 1.31, "spin": "both", "filling": 0.0, "share_on_the_near_atoms": 0.58, "largest_shares": {"Si5": 0.14, "Si27": 0.12, "Si34": 0.07, "Si12": 0.07}}], "included_correction_for_periodic_images_eV": 0.0, "near_atoms_angstrom": {"Si27": [1.67, -0.08, 1.12], "Si6": [-0.93, 1.68, -0.8], "O238": [0.25, 1.22, -1.83], "Si25": [-1.96, 0.47, 1.2], "Si5": [0.94, -1.84, -1.35], "O233": [-0.22, -1.65, -2.49], "N135": [-2.32, 1.64, -1.81], "Si32": [-1.87, -1.53, 2.59], "Si34": [1.76, 1.94, 2.57], "Si12": [0.17, -3.69, 0.01], "Si203": [1.07, 1.49, -3.21], "N142": [2.49, -1.74, -2.18], "Si18": [3.74, 0.25, 0.16], "Si36": [1.92, -1.78, 2.74], "Si14": [-0.23, 3.89, 0.07], "Si33": [-2.04, 2.21, 2.78], "Si187": [-0.28, -0.98, -4.01], "Si13": [-4.15, 0.38, 0.28]}}, "change of HSE06's formation energy in a cell of twice the area, eV": 0.05, "higher_forms_without_the_electronic_search": {"r²SCAN": [{"eV_higher": 0.78, "net_spin_moment_mu_B": 0, "new_bonds_angstrom": {"Si5–O238": 1.68, "Si6–Si203": 2.32}, "broken_bonds_angstrom": {"Si6–Si14": 2.73, "Si203–O238": 2.93}}, {"eV_higher": 0.87, "net_spin_moment_mu_B": 0, "new_bonds_angstrom": {"Si6–Si25": 2.58, "Si27–O233": 1.7}, "broken_bonds_angstrom": {"Si187–O233": 3.86}}, {"eV_higher": 1.32, "net_spin_moment_mu_B": 0, "new_bonds_angstrom": {"Si6–Si203": 2.39, "Si27–O238": 1.71}, "broken_bonds_angstrom": {"Si203–O238": 3.1}}, {"eV_higher": 1.38, "net_spin_moment_mu_B": 0, "new_bonds_angstrom": {"Si5–Si187": 2.38, "Si6–Si25": 2.5, "Si12–O233": 1.7}, "broken_bonds_angstrom": {"Si5–Si12": 3.19, "Si187–O233": 3.58}}]}}, {"charge": "−1", "formation_energy_eV": {"HSE06": 2.98, "HISS": 3.5, "r²SCAN": 2.64}, "in_HSE06": {"net_spin_moment_mu_B": 1, "atoms": [{"atom": "Si6", "bonds_angstrom": {"O238": 1.638, "N135": 1.737, "Si14": 2.474, "Si25": 2.505}, "bond_angles_degrees": [98.2, 99.4, 105.0, 105.9, 116.4, 132.4], "iao_charge": 0.95, "iao_charge_in_the_clean_stack": 0.96}, {"atom": "Si27", "bonds_angstrom": {"Si18": 2.343, "Si36": 2.37, "Si34": 2.414}, "bond_angles_degrees": [96.1, 99.9, 101.3], "iao_charge": -0.26, "iao_charge_in_the_clean_stack": -0.01}, {"atom": "Si25", "bonds_angstrom": {"Si33": 2.369, "Si13": 2.404, "Si32": 2.43, "Si6": 2.505}, "bond_angles_degrees": [95.7, 101.1, 102.3, 103.1, 104.5, 145.0], "iao_charge": -0.06, "iao_charge_in_the_clean_stack": 0.01}, {"atom": "Si5", "bonds_angstrom": {"O233": 1.656, "N142": 1.781, "Si12": 2.43}, "bond_angles_degrees": [104.0, 105.4, 125.9], "iao_charge": 0.86, "iao_charge_in_the_clean_stack": 0.96}], "distances_across_the_defect_angstrom": {"Si6–Si25": 2.5, "Si27–Si5": 3.37, "Si27–Si25": 3.48, "Si6–Si27": 3.5, "Si6–Si5": 4.02, "Si25–Si5": 4.52}, "new_bonds_angstrom": {"Si6–Si25": 2.5}, "largest_move_of_a_host_atom_angstrom": {"within 5 Å": 1.24, "beyond": 0.53}, "hirshfeld_spins": {"Si5": 0.34, "Si12": 0.11, "Si27": 0.07, "Si34": 0.06}, "hyperfine_couplings_MHz": [{"atom": "Si5", "isotope": "Si-29", "isotropic": -529.7, "principal_values": [-610.9, -492.1, -486.0]}, {"atom": "Si27", "isotope": "Si-29", "isotropic": -174.9, "principal_values": [-186.8, -176.6, -161.3]}, {"atom": "Si12", "isotope": "Si-29", "isotropic": -158.0, "principal_values": [-181.7, -148.4, -143.9]}, {"atom": "Si34", "isotope": "Si-29", "isotropic": -127.5, "principal_values": [-141.2, -121.8, -119.6]}], "localised_orbitals": [{"eV": 0.04, "spin": "up", "filling": 1.0, "share_on_the_near_atoms": 0.53, "largest_shares": {"Si27": 0.15, "Si5": 0.07, "Si18": 0.05, "Si13": 0.05}}, {"eV": 0.22, "spin": "down", "filling": 1.0, "share_on_the_near_atoms": 0.62, "largest_shares": {"Si27": 0.27, "Si18": 0.06, "Si13": 0.06, "Si25": 0.05}}, {"eV": 0.93, "spin": "up", "filling": 1.0, "share_on_the_near_atoms": 0.72, "largest_shares": {"Si5": 0.21, "Si27": 0.15, "Si12": 0.09, "Si34": 0.08}}], "included_correction_for_periodic_images_eV": 0.06, "near_atoms_angstrom": {"Si27": [1.52, 0.13, 1.23], "Si6": [-0.93, 1.62, -0.78], "O238": [0.21, 1.16, -1.86], "Si25": [-1.94, 0.45, 1.19], "Si5": [0.92, -1.89, -1.4], "O233": [-0.23, -1.77, -2.58], "N135": [-2.32, 1.62, -1.81], "Si32": [-1.87, -1.54, 2.58], "Si18": [3.62, 0.24, 0.19], "Si203": [1.05, 1.46, -3.22], "Si36": [1.91, -1.68, 2.71], "Si12": [0.16, -3.74, -0.03], "N142": [2.49, -1.8, -2.25], "Si14": [-0.2, 3.82, 0.09], "Si34": [1.86, 2.02, 2.69], "Si33": [-2.0, 2.21, 2.78], "Si187": [-0.29, -1.02, -4.04], "Si13": [-4.17, 0.38, 0.3]}}, "change of HSE06's formation energy in a cell of twice the area, eV": 0.05, "higher_forms_without_the_electronic_search": {"r²SCAN": [{"eV_higher": 0.36, "net_spin_moment_mu_B": 1, "new_bonds_angstrom": {"Si6–Si25": 2.5}}, {"eV_higher": 0.43, "net_spin_moment_mu_B": 1, "new_bonds_angstrom": {"Si5–O238": 1.66, "Si6–Si203": 2.39}, "broken_bonds_angstrom": {"Si6–Si14": 2.77, "Si203–O238": 2.88}}, {"eV_higher": 1.02, "net_spin_moment_mu_B": 1, "new_bonds_angstrom": {"Si5–Si187": 2.44, "Si6–Si25": 2.51, "Si6–O233": 1.68}, "broken_bonds_angstrom": {"Si6–Si14": 3.09, "Si187–O233": 3.06}}]}}], "HSE06's levels beyond that range, without the electronic search, eV": {"−1/−2": 1.61}, "charges_tried_and_not_held": {"r²SCAN": {"+4": "a hole lay in the stack's own filled states, wholly or in part", "+3": "a hole lay in the stack's own filled states, wholly or in part", "−3": "an electron lay in the stack's own empty states, wholly or in part", "−4": "an electron lay in the stack's own empty states, wholly or in part"}}, "agreement_of_the_functionals": {"formation_energies_of_one_sign": "4 of 4"}, "run_times": ["r²SCAN relaxation in our DFT code, 34 runs (243 to 244 atoms): 43 to 586 s each on 16 vCPUs (AMD EPYC, Intel Xeon).", "search of the defect's forms with the learned potential PET-MAD, 2 runs (243 atoms): 425 to 473 s each on 16 vCPUs (AMD EPYC).", "r²SCAN single point with a search for lower states in our DFT code, 7 runs (243 to 244 atoms): 87 to 939 s each on 16 vCPUs (AMD EPYC, Intel Xeon).", "r²SCAN rough single points on the proposed forms in our DFT code, 7 runs (243 atoms): 62 to 108 s each on 16 vCPUs (AMD EPYC, AMD EPYC 9755, Intel Xeon, Intel Xeon 6975P-C).", "relaxations with a learned potential, and not DFT, 10 runs (243 atoms): 6 to 16 s each on one shared H100.", "r²SCAN single point with a search for lower states in our DFT code, 7 runs (243 atoms): 13 to 26 s each on one H100.", "r²SCAN relaxation in our DFT code, 27 runs (243 to 244 atoms): 11 to 29 s each on one H100.", "HSE06 relaxation in our DFT code (244 atoms): 251 s on 16 vCPUs (AMD EPYC).", "HSE06 single point with a search for lower states in our DFT code (244 atoms): 364 s on 32 vCPUs (AMD EPYC).", "HSE06 relaxation in our DFT code, 10 runs (243 to 487 atoms): 15 to 69 s each on one H100.", "HSE06 single point with a search for lower states in our DFT code, 8 runs (243 atoms): 30 to 39 s each on one H100.", "HISS single point with a search for lower states in our DFT code, 4 runs (243 atoms): 44 to 74 s each on one H100.", "HISS single point with a search for lower states in our DFT code (244 atoms): 365 s on 32 vCPUs (AMD EPYC).", "TASK single point with a search for lower states in our DFT code, 4 runs (243 atoms): 12 to 17 s each on one H100.", "TASK single point with a search for lower states in our DFT code (244 atoms): 93 s on 16 vCPUs (AMD EPYC).", "HSE06 relaxation in our DFT code (488 atoms): 35 s on one H200."]}